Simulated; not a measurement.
{"material": "amorphous SiO₂/largely crystalline HfO₂ with an oxide layer of 75% Sc and 25% Y", "family": "dipole layers between amorphous silica and largely crystalline hafnia", "design": {"dopant": "Y", "codopant": "Sc", "share": 75}, "added_cations_1e14_per_cm2": {"Sc": 5.44, "Y": 1.81}, "method": "Learned potentials made this structure. NEP89 quenched the two films, and PET-MAD relaxed them, and then, with every mass set to 25 u, melted the middle of the stack at 5000 K, held it at 3200 K for 4.5 ps, cooled it to 1400 K in 9 ps and then to 100 K, and relaxed it. r²SCAN at 500 eV (PAW, Γ point, dipole correction) then relaxed it for up to 12 steps, towards 0.12 eV/Å. Atoms tagged 0 stayed where the potentials put them, and those tagged 2 moved as one body. The undoped stacks' and crystalline oxides' values were calculated beforehand in the DFT code, with the same PAW files. A threshold shift is the vacuum step of a blank, which is the same stack with a layer of HfO₂, less this stack's.", "check_against_measurements": "This method missed its check: for six elements, differences between mean shifts were 0.32 V off, where 0.25 was allowed and predicting no change gives 0.44. That supports a large change's direction, and not its size. The other quantities are unchecked. Measured with Sc alone, in other stacks: −0.05 V for a whole film of its oxide, with fixed charge taken out (Adachi et al., ECS Transactions 11(4), 157, 2007). Measured with Y alone, in other stacks: −0.14 V for 0.1 nm of its oxide, and −0.22 V for 0.7 nm (Zheng et al., IEEE Transactions on Electron Devices, 2022).", "limits": "There is no silicon channel, gate metal or fixed charge, and the layer was put at the interface by hand. The potentials have no explicit long-range electrostatics. PET-MAD's energies favour large dipoles more than r²SCAN's do, so it probably exaggerates differences between layers. The slab's free faces can set its gap. The melt's height is fixed by an assumed volume for each oxide, which the added thickness mostly repeats.", "note": "This is one small glass. Its step scatters from glass to glass by 0.6 to 1.2 V, depending on the layer, so only the mean of many is a prediction. A state's shares are as the DFT code divides it among the atoms, and another division would give other shares.", "zero_of_the_shifts": "The blank only adds HfO₂ to HfO₂, which should shift nothing, yet its vacuum step lies 0.26 ± 0.05 V from that of the stack with no layer, for an unknown cause. So the zero of these shifts is unsure by about that much, and those from the blank were mostly more negative than the measured ones. This layer's mean shift is negative from the blank and positive from the stack with no layer, so the calculation doesn't show which way it moves a threshold.", "threshold_shift_of_all_cells_V": {"mean": -0.136, "standard_error": 0.066, "cells": 128, "mean_from_the_stack_with_no_layer": 0.129}, "r2SCAN": {"vacuum_step_hafnia_less_silica_eV": -1.602, "slab_gap_eV": 3.87, "highest_filled_state_shares": {"Si": 0.02, "O": 0.94, "Hf": 0.03, "Y": 0.01, "Sc": 0.0}, "lowest_empty_state_shares": {"Si": 0.0, "O": 0.39, "Hf": 0.59, "Y": 0.0, "Sc": 0.02}, "threshold_shift_V": 0.355, "largest_force_left_eV_per_angstrom": 0.108, "dopants": {"Sc": {"effective_coordination_number": 4.99, "oxygen_bond_angstrom": 2.081, "share_of_its_oxygens_on_Si": 0.35, "share_of_its_oxygens_on_Hf": 0.85}, "Y": {"effective_coordination_number": 4.27, "oxygen_bond_angstrom": 2.204, "share_of_its_oxygens_on_Si": 0.22, "share_of_its_oxygens_on_Hf": 0.89}}, "Si_O_Si_bridges": 40, "oxygens_on_one_Si": 17, "O_O_bonds": 0}, "structure_from_the_learned_potentials": {"cell_angstrom": [10.5, 10.5, 29.0], "elements": "Si O O O O O O Si O Si O O Si O Si Si O O O O O O O Si O Si Si Si O Si O O Si O Si O O O Si Si O O O O O O Si Si O O O O O O Si Si O O O O O Si Si O O O O Si O Si O Si Hf O O Hf O O Hf Hf Hf O O Hf O O Hf O O O O O O Hf Hf O O Hf O O O O O O O O Hf O O Hf O O Hf Hf O O Hf O O O O O O Hf O Hf O O O Hf O O O Hf Hf Hf Hf O O O O O Hf Hf Y Sc Sc Sc O O Sc O O Sc Y Sc O O O O O O O O", "tags": "11101010101011101001100101010110001111101001011000011100110100110100000121111222111222112121221211121112111222122122121122212111121221212121222211111111111111111111", "positions_angstrom": [[7.184, 4.302, 12.01], [2.574, 8.145, 12.332], [9.112, 1.42, 16.557], [4.388, 4.452, 6.27], [3.157, 9.419, 14.588], [7.135, 4.186, 6.202], [3.395, 2.882, 12.508], [8.097, 5.47, 6.578], [7.191, 2.69, 12.355], [2.338, 1.19, 6.014], [6.511, 1.512, 9.987], [5.652, 2.505, 7.647], [5.665, 7.715, 9.805], [6.887, 6.655, 10.04], [9.924, 5.304, 12.365], [0.326, 8.301, 8.639], [8.063, 8.193, 11.96], [5.387, 7.601, 8.247], [7.51, 8.94, 7.181], [7.421, 0.209, 12.066], [2.818, 7.584, 16.217], [2.685, 3.723, 7.982], [7.8, 0.941, 7.771], [0.012, 2.564, 10.785], [9.202, 10.196, 5.625], [7.58, 1.577, 11.229], [0.176, 9.542, 5.957], [2.169, 9.109, 16.026], [9.549, 5.746, 5.877], [2.674, 1.741, 11.628], [9.914, 6.497, 11.254], [5.148, 8.707, 5.985], [6.307, 1.23, 8.419], [0.181, 9.492, 7.571], [2.623, 7.392, 10.837], [6.698, 1.788, 17.718], [9.559, 8.45, 9.641], [4.241, 7.521, 10.513], [7.308, 5.284, 9.287], [5.132, 10.328, 6.242], [8.36, 5.04, 12.854], [1.743, 5.409, 6.042], [5.978, 4.854, 8.483], [2.514, 5.81, 11.125], [0.517, 6.892, 7.849], [3.135, 1.842, 10.033], [3.437, 3.973, 18.809], [0.481, 6.482, 6.275], [0.49, 7.967, 5.489], [2.345, 2.781, 5.556], [3.814, 0.568, 5.696], [6.259, 9.131, 10.314], [1.664, 8.159, 9.708], [10.393, 3.955, 11.576], [2.765, 4.144, 6.412], [6.256, 7.944, 6.917], [7.709, 4.257, 10.445], [5.655, 8.828, 12.845], [8.501, 5.274, 8.153], [2.984, 0.456, 12.606], [6.557, 0.323, 5.579], [7.849, 10.387, 6.51], [6.842, 9.227, 11.835], [10.44, 9.058, 12.081], [1.267, 0.123, 5.384], [0.774, 2.685, 9.358], [5.297, 0.058, 7.867], [2.272, 2.344, 8.727], [1.971, 1.234, 7.597], [5.749, 4.013, 7.093], [7.004, 6.656, 6.298], [9.507, 8.055, 11.238], [9.964, 2.227, 23.18], [4.566, 0.528, 19.708], [7.068, 3.882, 19.957], [0.357, 2.278, 19.549], [3.858, 2.51, 18.183], [3.566, 3.976, 23.607], [2.124, 7.474, 22.085], [4.715, 5.724, 23.173], [4.202, 7.872, 13.732], [4.526, 7.417, 19.401], [7.534, 10.292, 15.409], [9.962, 5.726, 23.189], [5.964, 5.725, 21.588], [6.006, 0.474, 23.555], [5.81, 2.301, 19.534], [1.823, 0.382, 19.907], [8.815, 7.477, 23.616], [1.236, 6.032, 17.826], [8.818, 0.483, 23.615], [0.748, 8.785, 15.244], [8.816, 3.975, 23.611], [4.713, 9.221, 23.179], [0.352, 9.228, 19.384], [0.714, 9.219, 21.604], [4.35, 9.514, 17.727], [3.427, 1.162, 14.549], [5.238, 0.987, 15.337], [0.757, 3.978, 23.554], [7.079, 7.544, 19.948], [2.43, 2.674, 15.162], [9.004, 7.102, 16.299], [3.242, 9.223, 21.791], [6.682, 6.137, 17.684], [2.024, 3.996, 19.71], [8.152, 7.55, 17.97], [8.494, 2.227, 21.791], [0.758, 0.476, 23.554], [7.38, 7.476, 22.082], [6.431, 3.717, 15.467], [3.566, 7.474, 23.606], [9.965, 9.225, 23.191], [0.333, 5.704, 19.528], [8.493, 9.228, 21.804], [3.238, 5.724, 21.79], [5.589, 9.19, 19.488], [0.721, 2.225, 21.598], [4.618, 4.066, 19.9], [7.079, 0.507, 19.971], [0.712, 5.729, 21.602], [3.245, 2.223, 21.797], [6.007, 3.981, 23.554], [3.057, 0.58, 18.304], [3.567, 0.472, 23.61], [0.6, 2.271, 15.915], [9.891, 3.974, 19.396], [6.913, 9.223, 17.888], [4.024, 5.908, 14.033], [7.38, 0.477, 22.087], [9.706, 7.366, 19.352], [8.492, 5.727, 21.801], [6.006, 7.471, 23.55], [7.066, 1.928, 15.796], [7.377, 3.977, 22.082], [2.897, 7.233, 18.21], [4.713, 2.224, 23.186], [9.792, 0.589, 19.608], [5.967, 2.231, 21.603], [9.5, 9.387, 17.752], [0.756, 7.476, 23.563], [5.967, 9.22, 21.597], [2.128, 3.974, 22.081], [2.13, 0.473, 22.083], [0.294, 6.099, 15.662], [5.796, 9.516, 16.133], [3.77, 4.838, 12.332], [8.242, 0.432, 18.308], [0.294, 0.704, 14.543], [1.752, 7.499, 19.935], [9.512, 10.009, 15.639], [5.72, 4.906, 12.119], [9.096, 1.781, 10.693], [1.296, 9.683, 13.197], [5.411, 5.542, 15.919], [5.953, 5.722, 19.54], [1.255, 1.939, 17.836], [1.744, 9.11, 17.854], [5.474, 7.751, 15.375], [3.767, 5.232, 17.791], [2.489, 0.283, 16.275], [10.366, 4.006, 15.884], [1.044, 1.638, 11.663], [0.337, 5.742, 13.583]]}, "structure_after_r2SCAN": {"cell_angstrom": [10.5, 10.5, 29.0], "elements": "Si O O O O O O Si O Si O O Si O Si Si O O O O O O O Si O Si Si Si O Si O O Si O Si O O O Si Si O O O O O O Si Si O O O O O O Si Si O O O O O Si Si O O O O Si O Si O Si Hf O O Hf O O Hf Hf Hf O O Hf O O Hf O O O O O O Hf Hf O O Hf O O O O O O O O Hf O O Hf O O Hf Hf O O Hf O O O O O O Hf O Hf O O O Hf O O O Hf Hf Hf Hf O O O O O Hf Hf Y Sc Sc Sc O O Sc O O Sc Y Sc O O O O O O O O", "tags": "11101010101011101001100101010110001111101001011000011100110100110100000121111222111222112121221211121112111222122122121122212111121221212121222211111111111111111111", "positions_angstrom": [[7.225, 4.261, 12.001], [2.548, 8.148, 12.289], [9.194, 1.583, 16.255], [4.388, 4.452, 6.27], [3.291, 9.611, 14.427], [7.135, 4.186, 6.202], [3.45, 2.823, 12.456], [8.097, 5.47, 6.578], [7.271, 2.649, 12.365], [2.338, 1.19, 6.014], [6.522, 1.515, 9.99], [5.652, 2.505, 7.647], [5.667, 7.691, 9.803], [6.882, 6.628, 10.048], [9.952, 5.288, 12.263], [0.326, 8.301, 8.639], [8.031, 8.152, 11.941], [5.387, 7.601, 8.247], [7.51, 8.94, 7.181], [7.446, 0.178, 12.042], [2.854, 7.72, 15.859], [2.685, 3.723, 7.982], [7.8, 0.941, 7.771], [0.033, 2.516, 10.761], [9.202, 10.196, 5.625], [7.613, 1.542, 11.21], [0.176, 9.542, 5.957], [2.233, 9.292, 15.782], [9.549, 5.746, 5.877], [2.754, 1.712, 11.509], [9.864, 6.467, 11.146], [5.148, 8.707, 5.985], [6.307, 1.23, 8.419], [0.181, 9.492, 7.571], [2.619, 7.373, 10.815], [6.764, 1.917, 17.394], [9.54, 8.46, 9.614], [4.252, 7.483, 10.532], [7.314, 5.266, 9.287], [5.132, 10.328, 6.242], [8.412, 5.015, 12.811], [1.743, 5.409, 6.042], [5.978, 4.854, 8.483], [2.516, 5.786, 11.091], [0.517, 6.892, 7.849], [3.221, 1.865, 9.954], [3.534, 4.137, 18.527], [0.481, 6.482, 6.275], [0.49, 7.967, 5.489], [2.345, 2.781, 5.556], [3.814, 0.568, 5.696], [6.248, 9.117, 10.3], [1.665, 8.161, 9.7], [10.413, 3.904, 11.54], [2.765, 4.144, 6.412], [6.256, 7.944, 6.917], [7.717, 4.215, 10.426], [5.634, 8.871, 12.833], [8.501, 5.274, 8.153], [3.113, 0.407, 12.384], [6.557, 0.323, 5.579], [7.849, 10.387, 6.51], [6.829, 9.211, 11.818], [10.394, 9.037, 12.045], [1.267, 0.123, 5.384], [0.784, 2.672, 9.342], [5.297, 0.058, 7.867], [2.272, 2.344, 8.727], [1.971, 1.234, 7.597], [5.749, 4.013, 7.093], [7.004, 6.656, 6.298], [9.47, 8.032, 11.198], [10.053, 2.375, 22.856], [4.649, 0.678, 19.387], [7.159, 4.015, 19.627], [0.402, 2.446, 19.249], [3.954, 2.681, 17.886], [3.655, 4.124, 23.282], [2.212, 7.623, 21.761], [4.803, 5.872, 22.848], [4.15, 7.905, 13.695], [4.633, 7.563, 19.092], [7.618, 10.415, 15.142], [10.051, 5.874, 22.864], [6.053, 5.873, 21.264], [6.095, 0.622, 23.23], [5.899, 2.45, 19.21], [1.899, 0.51, 19.59], [8.903, 7.626, 23.291], [1.39, 6.17, 17.542], [8.906, 0.631, 23.29], [0.833, 8.963, 14.962], [8.904, 4.123, 23.286], [4.802, 9.37, 22.854], [0.426, 9.389, 19.066], [0.802, 9.368, 21.279], [4.376, 9.631, 17.42], [3.522, 1.324, 14.291], [5.319, 1.15, 15.07], [0.846, 4.126, 23.229], [7.175, 7.698, 19.631], [2.549, 2.839, 14.973], [9.138, 7.239, 16.025], [3.33, 9.371, 21.467], [6.832, 6.23, 17.41], [2.12, 4.158, 19.417], [8.244, 7.694, 17.66], [8.582, 2.376, 21.467], [0.846, 0.625, 23.229], [7.468, 7.625, 21.757], [6.576, 3.84, 15.142], [3.654, 7.623, 23.281], [10.054, 9.374, 22.866], [0.444, 5.86, 19.216], [8.581, 9.377, 21.48], [3.327, 5.873, 21.465], [5.672, 9.344, 19.168], [0.809, 2.374, 21.273], [4.705, 4.211, 19.626], [7.158, 0.647, 19.646], [0.801, 5.878, 21.277], [3.333, 2.372, 21.472], [6.096, 4.13, 23.229], [3.129, 0.772, 18.009], [3.655, 0.621, 23.285], [0.708, 2.44, 15.65], [9.975, 4.153, 19.091], [6.97, 9.353, 17.561], [4.032, 5.929, 13.93], [7.469, 0.626, 21.762], [9.81, 7.52, 19.034], [8.58, 5.876, 21.476], [6.094, 7.619, 23.225], [7.177, 2.054, 15.473], [7.466, 4.126, 21.757], [3.018, 7.408, 17.893], [4.802, 2.373, 22.861], [9.859, 0.746, 19.278], [6.056, 2.379, 21.278], [9.577, 9.544, 17.438], [0.845, 7.625, 23.239], [6.056, 9.369, 21.272], [2.217, 4.122, 21.756], [2.218, 0.622, 21.758], [0.446, 6.264, 15.424], [5.852, 9.652, 15.808], [3.786, 4.826, 12.285], [8.304, 0.572, 17.968], [0.371, 0.869, 14.264], [1.871, 7.658, 19.616], [9.598, 10.163, 15.338], [5.746, 4.827, 12.104], [9.133, 1.716, 10.677], [1.325, 9.808, 12.983], [5.538, 5.603, 15.699], [6.039, 5.867, 19.228], [1.354, 2.116, 17.578], [1.797, 9.22, 17.528], [5.526, 7.8, 15.253], [3.903, 5.393, 17.518], [2.496, 0.474, 16.023], [10.504, 4.179, 15.716], [1.121, 1.593, 11.589], [0.445, 5.761, 13.392]]}, "run_times": ["melt and quench of 2 cells with the learned potential PET-MAD, 64 runs (164 atoms): 3,015 to 5,520 s each on 4 vCPUs (AMD EPYC, Intel Xeon).", "r²SCAN relaxation, 128 runs (164 atoms): 101 to 997 s each on 16 vCPUs (AMD EPYC, Intel Xeon).", "HSE06 single point, 4 runs (164 atoms): 421 to 898 s each on 16 vCPUs (AMD EPYC, Intel Xeon)."]}